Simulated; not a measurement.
{"formula": "C16H16N6O8", "space_group": "C2", "property": "spin–orbit splittings at the band edges", "method": {"name": "r²SCAN with spin–orbit coupling", "program": "dft", "known_error": "In our tests on 11 semiconductors with no atom heavier than tellurium, r²SCAN's split-off energies were typically 5% under the measured ones (in Carrier and Wei, arXiv:cond-mat/0403409), while its gaps are usually too narrow, and its spin splittings have had only one test against measurement (Sakano et al., arXiv:1205.3005)."}, "notes": ["The bands, and so the gap, were made self-consistent with spin–orbit coupling, with no atom moved.", "Coordinates of k are in the reciprocal axes of the conventional cell.", "The remaining notes are on the crystal's structure and ground state.", "In a crystal of molecules, the gap in r²SCAN+rVV10 was typically 35 to 45% narrower than by G₀W₀ in our tests."], "values": {"r²SCAN_gap_without_the_coupling_eV": 3.51, "r²SCAN_gap_with_the_coupling_eV": 3.51, "valence_top_at": "zone-boundary point k = (1, 0, −0.5)", "conduction_bottom_at": "zone-boundary point k = (1, 0, 0)", "valence_spin_splitting_meV": 0, "valence_spin_splitting_coefficient_α_eV_Å": "under 0.05", "conduction_spin_splitting_meV": 0, "conduction_spin_splitting_coefficient_α_eV_Å": "under 0.05"}, "structure": {"cell": {"a": 12.465, "b": 7.516, "c": 10.092, "beta": 114.06}, "sites": [["C", "4c", 0.0164, 0, 0.1943], ["C", "4c", 0.046, 0.9823, 0.9667], ["C", "4c", 0.1021, 0.9304, 0.4269], ["C", "4c", 0.1041, 0.1158, 0.4138], ["C", "4c", 0.1496, 0.8472, 0.5615], ["C", "4c", 0.1521, 0.2261, 0.5343], ["C", "4c", 0.2011, 0.9567, 0.6815], ["C", "4c", 0.2022, 0.1427, 0.6683], ["H", "4c", 0.0256, 0.7332, 0.2575], ["H", "4c", 0.0324, 0.2794, 0.2243], ["H", "4c", 0.1025, 0.0994, 0.0071], ["H", "4c", 0.1466, 0.7045, 0.5734], ["H", "4c", 0.1514, 0.3694, 0.5233], ["H", "4c", 0.19, 0.8467, 0.0133], ["H", "4c", 0.2405, 0.8973, 0.7885], ["H", "4c", 0.2443, 0.2221, 0.7653], ["O", "4c", 0.0119, 0.5042, 0.7774], ["O", "4c", 0.1093, 0.8232, 0.0031], ["O", "4c", 0.1605, 0.3719, 0.9438], ["O", "4c", 0.1901, 0.5831, 0.8158], ["N", "4c", 0.047, 0.8645, 0.2872], ["N", "4c", 0.0509, 0.1526, 0.267], ["N", "4c", 0.1224, 0.4884, 0.8461]], "relaxed_in": "r²SCAN+rVV10", "starting_structure": "a measured one from the Crystallography Open Database"}, "ground_state": {"method": "r²SCAN+rVV10", "program": "dft", "energy_above_hull_meV_per_atom": 350, "magnetic_order": "none"}, "notes_on_the_results": {"notes": ["Without the coupling, neither edge is a threefold level that lies clear of the other bands, so no split-off energy is given.", "Spins at the valence edge: the band's two branches lie within 1 meV of each other. Near the zone-boundary point k = (1, 0, −0.5) they have no splitting that is linear in k, or one with a coefficient under 0.05 eV Å.", "Spins at the conduction edge: the band's two branches lie within 1 meV of each other. Near the zone-boundary point k = (1, 0, 0) they have no splitting that is linear in k, or one with a coefficient under 0.05 eV Å.", "The remaining notes are on the crystal's structure and ground state.", "Its volume ends 7% smaller than in the measured structure from which it began. The calculation leaves out thermal and zero-point expansion."]}, "run_times": {"this_property": ["r²SCAN single point (46 atoms, 24 k-points): 25 s on 4 vCPUs (AMD EPYC).", "r²SCAN single point (46 atoms, 96 k-points): 17 s on 16 vCPUs (Intel Xeon).", "r²SCAN single point with band energies, 2 runs (46 atoms, 24 k-points): 9 s (bands at 10 k-points) and 24 s (bands at 62 k-points) on 16 vCPUs (AMD EPYC).", "r²SCAN+SOC single point with band energies (46 atoms, 24 k-points, with a search for the band edges over many further k-points): 82 s on 16 vCPUs (Intel Xeon).", "Together these used 37 vCPU-minutes."]}}